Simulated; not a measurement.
{"series": "HF* → F* + H* on θ-CuAl₂(001)", "what_changes": "the layer that covers the face", "about": "These values are gathered from the members' own records, and the series may have further members that aren't given here. A pair of members is compared in the methods that have both. The methods disagree on it if two put it in opposite orders, each by more than any stated margin, and it's otherwise too close to tell if one is within that margin. Signs are counted likewise. A percentage is null where the mean size is within the margin. Agreement between methods doesn't show that they're right.", "quantities": [{"quantity": "the top above the free molecule, in eV", "methods_and_checks": ["Plane-wave PAW DFT. rev-vdW-DF2 made the structures and vibrations, from starts that learned potentials proposed, and r²SCAN+rVV10, optB88-vdW and RPBE are single points on those structures. optB88-vdW is close kin to rev-vdW-DF2, so their agreement shows little. RPBE has no dispersion, so it binds large fragments too weakly, to the slab and to each other. A star marks what is adsorbed. Energies are electronic, with no zero-point energy unless they say so. PET-MAD ran with D3 dispersion. A covered cell keeps its whole layer, and no barrier to getting through that is counted. Against 15 barriers of small molecules on Ru, Rh, Ir and NiAl, derived from measurements (three are those of functionals that match molecular beams, one of them RPBE), the mean absolute error was 0.41 eV (46% of the mean size) in rev-vdW-DF2, 0.50 (55%) in r²SCAN+rVV10, 0.35 (39%) in optB88-vdW and 0.16 (18%) in RPBE. On average rev-vdW-DF2 put the 7 from the gas 0.56 eV (77%) too low, the 5 splittings on the surface 0.29 eV (31%) too low and the 3 recombinations 0.28 eV (22%) too high. In rev-vdW-DF2, 29 differences between them of over 0.2 eV (0.87 on average) were 58% off, and 86% had the right sign. So rev-vdW-DF2 missed our pass mark (0.2 eV and 25%, with differences under 50% off and 85% right in sign). RPBE met it. Trends between faces are barely tested. No measured case had a halogen, a precursor or a large ligand, or was on Mo or a silicide. That check is of clean faces. Among spectators only two values were checked, water's binding among O on Ru and CO's barrier to burning among O on Rh (with 0.44 of a layer, against the measured 0.5), and the mean absolute error was 0.18 eV (20% of the mean size) in rev-vdW-DF2, 0.33 (37%) in r²SCAN+rVV10, 0.18 (21%) in optB88-vdW and 0.27 (30%) in RPBE. These are too few for a pass."], "members": [{"member": "none", "note": "The saddle's mode hardly changes the reacting F–H distance, so it's mainly another motion, such as a turn, a slide or an approach to the slab.", "rev-vdW-DF2": -0.17, "r²SCAN+rVV10": -0.21, "optB88-vdW": -0.18, "RPBE": 0.01}, {"member": "F*, 16 in the cell, or 10.9 a nm²", "note": "The saddle's mode hardly changes the reacting F–H distance, so it's mainly another motion, such as a turn, a slide or an approach to the slab. Its own record lists doubts. ", "r²SCAN+rVV10": 0.14, "optB88-vdW": 0.02, "RPBE": 0.34}]}]}